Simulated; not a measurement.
{"formula": "YAl3N4", "space_group": "Cm", "property": "a dopant's or impurity's charge states, levels and formation energy", "of": {"defect": "Ga on Al's site", "site": ["Al", "2a", 0.2359, 0, 0.8852]}, "series": ["Guests on Al's site in YAl3N4 (Cm)", "Ga on Al's site in different crystals"], "results": {"r²SCAN": {"method": {"name": "r²SCAN supercell at one k-point, searched from several starting structures in PBEsol, corrected for its size, and set against HSE06's band edges, with the energies of the states that are stable or nearly so from a larger supercell of 144 atoms", "program": "VASP 6.6.1 for the supercells and the alignment of the band edges, and our DFT code for the host's permittivities, gap in HSE06 and competing phases, with our own scripts for the search, the relaxations and the size correction", "known_error": "As it's run here, against 16 measured levels of s and p elements on a site (12 in Si or Ge), this method was 0.09 eV off on average, or 7% of the gap (34% at worst), where guessing mid-gap is 31% off. That passed our mark. It gave no value for 2 more. The tests of the method as it's run here weren't blind: the calculation, and our rules for which values count, were refined after results on those cases had been seen, though nothing was fitted to them. Formation energies were checked only for 8 interstitial 3d metals in Si, and were 0.43 eV (16%) from measured ones on average, and mostly too low.", "formation_energies": "They are VASP's, all lowered by 0.04 eV, which is our DFT code's difference from it on single points at a charge of 0, each with its own elements. That is because VASP's PAW files here are lighter."}, "values": {"host_band_gap_in_HSE06_eV": 3.71, "stable_charges": [0], "transition_levels": [], "formation_energy_with_fermi_level_at_valence_band_top_eV": {"0": -0.21, "-1": 3.94, "-2": 7.38}, "formation_energy_with_fermi_level_in_mid_gap_eV": -0.21, "growth_for_these_energies": {"favours_the_defect": "most", "chemical_potentials_from_elements_at_0_K_eV": {"Ga": 0.0, "Al": -1.96}, "in_equilibrium_with": ["the phases into which the crystal would decompose, in its place", "solid GaN from the Materials Project", "solid AlN from the Materials Project"]}}, "bader_charges": {"method": "Bader's partition of r²SCAN's density in our DFT code, on VASP's structures and spins, in units of e. They are usually much smaller than formal charges.", "by_the_cell's_charge": {"0": {"guest": 1.55, "atom_that_it_replaces": 2.47, "nearest_neighbours": [{"element": "N", "count": 4, "mean_charge": -2.17, "in_the_perfect_crystal": -2.39}]}}}, "second_code": {"method": "Our DFT code repeated the stable states in r²SCAN as single points on VASP's structures and spins, with its own PAW files and its own energies of the elements. It then searched each for a lower electronic state, with the spin free and the atoms held. The structures, the band edges, any change in a larger supercell and any hydrogen-like estimate are taken from the first calculation, so those aren't checked. For a localised carrier only the closed shell at its structure was repeated, since its energy is taken from that.", "formation_energy_from_the_elements_in_mid_gap": {"VASP_eV": 1.79, "dft_eV": 1.75, "difference_as_percent": -2.3}, "search_by_charge": {"0": "It found no state more than 0.05 eV lower."}}}, "HSE06": {"method": {"name": "HSE06 supercell at one k-point, with the atoms relaxed from where r²SCAN left them after a search in PBEsol, and corrected for its size, with r²SCAN's changes of energy in a larger supercell of 144 atoms", "program": "Our DFT code, after the semilocal runs in VASP 6.6.1, with our own scripts for the search, the relaxations and the size correction", "known_error": "As it's run here, against 18 measured levels of s and p elements on a site (13 in Si or Ge), this method was 0.08 eV off on average, or 9% of the gap (36% at worst), and mostly too high, where guessing mid-gap is 32% off. That passed our mark. The tests of the method as it's run here weren't blind: the calculation, and our rules for which values count, were refined after results on those cases had been seen, though nothing was fitted to them."}, "values": {"host_band_gap_eV": 3.73, "stable_charges": null, "transition_levels": [{"charges": "+1/0", "above_valence_band_eV": null, "below_conduction_band_eV": null}]}}, "DD-RSH-CAM": {"method": {"name": "DD-RSH-CAM supercell at one k-point, with the atoms relaxed from where r²SCAN left them after a search in PBEsol, and corrected for its size, with r²SCAN's changes of energy in a larger supercell of 144 atoms", "program": "Our DFT code, after the semilocal runs in VASP 6.6.1, with our own scripts for the search, the relaxations and the size correction", "known_error": "As it's run here, against 16 measured levels of s and p elements on a site (13 in Si or Ge), this method was 0.10 eV off on average, or 10% of the gap (42% at worst), and mostly too high, where guessing mid-gap is 31% off. That passed our mark. It gave no value for 2 more. The tests of the method as it's run here weren't blind: the calculation, and our rules for which values count, were refined after results on those cases had been seen, though nothing was fitted to them."}, "values": {"host_band_gap_eV": 4.26, "stable_charges": null, "transition_levels": [{"charges": "+1/0", "above_valence_band_eV": null, "below_conduction_band_eV": null}]}}}, "agreement": "This defect has settled charges or levels only in r²SCAN, so no other functional confirms them.", "formation_energy_from_the_elements_in_mid_gap": {"about": "The guest comes from its element at 0 K, and any atom that it replaces returns to its own, so no compound limits their chemical potentials. The Fermi level is in the middle of HSE06's gap, and each method has its own lowest charge there. The elements have r²SCAN's structures and magnetic orders in each method, but for weak moments and moves worth under 0.05 eV, and any change that r²SCAN found in a larger supercell is added in each. Unless it's noted otherwise, the r²SCAN and rev-vdW-DF2 values are VASP's, shifted by our DFT code's difference from it on single points in r²SCAN. The HSE06 value comes from the same code and supercells as its levels, with no dispersion forces. The rev-vdW-DF2 value comes from single points in VASP on r²SCAN's structures and spins, at each charge within 0.5 eV of the lowest in r²SCAN. HSE06's and rev-vdW-DF2's formation energies haven't been checked against measurements.", "r²SCAN": {"program": "VASP, shifted towards our DFT code", "charge": 0, "energy_eV": 1.75}, "HSE06": {"program": "our DFT code", "charge": 0, "energy_eV": 1.68, "by_charge_with_fermi_level_at_valence_band_top_eV": {"0": 1.68}}, "rev-vdW-DF2": {"program": "VASP, shifted towards our DFT code", "charge": 0, "energy_eV": 1.77}, "agreement": {"on_the_sign": "they agree", "spread_eV": 0.09, "spread_as_percent_of_the_mean_size": 5}}, "explaining_quantities": {"about": "These are for the first supercell, and the charges that came out stable, except those whose energy is only an estimate. Each functional relaxes from the last one's structure, and stops once it's predicted to gain under 8 meV more (16 in r²SCAN, after its first step), so distances may be a few hundredths of an Å off its own minimum, or still the last one's. One k-point can split bonds that should be equal, by as much as 6% for a soft centre in a narrow gap, and so a splitting of that size doesn't show a real distortion. A guest's move off its site may be false too. Orbitals are Kohn–Sham ones at the supercell's one k-point, which misses the band edges, and count from that functional's own valence-band top with no correction for the cell's charge, so they aren't transition levels. The nearest atoms needn't all be bonded.", "host_band_edges_on_r²SCAN's_structure_with_the_mean_potentials_aligned": {"r²SCAN": {"valence_band_top_eV": 0.0, "conduction_band_bottom_eV": 2.99}, "HSE06": {"valence_band_top_eV": -0.67, "conduction_band_bottom_eV": 3.04}}, "host_static_permittivity_in_r²SCAN_principal_values": [9.7, 9.8, 11.6], "r²SCAN": {"moments_and_shares": "within VASP's atomic spheres", "nearest_atoms_of_the_replaced_atom_Å": {"N": [1.91, 1.93, 1.93, 2.06]}, "by_charge": {"+1": {"is_settled": false, "nearest_atoms_Å": {"N": [1.97, 1.97, 2.05, 2.1]}, "guest_off_its_site_Å": 0.09, "largest_move_of_a_host_atom_Å": 0.15, "percent_of_the_trapped_carrier_on_the_guest": 1}, "0": {"no_atom_moved_in_this_functional": true, "nearest_atoms_Å": {"N": [1.99, 2.0, 2.0, 2.13]}, "guest_off_its_site_Å": 0.01, "largest_move_of_a_host_atom_Å": 0.07, "the_cell's_moment_μB": 0, "highest_filled_orbital": {"eV": -0.03, "percent_on_the_guest": 0}, "lowest_empty_orbital": {"eV": 3.66, "percent_on_the_guest": 6}}}}, "HSE06": {"moments_and_shares": "Hirshfeld's and Voronoi's, in our DFT code", "nearest_atoms_of_the_replaced_atom_Å": {"N": [1.91, 1.93, 1.93, 2.07]}, "by_charge": {"+1": {"is_settled": false, "nearest_atoms_Å": {"N": [1.96, 1.96, 2.06, 2.08]}, "guest_off_its_site_Å": 0.11, "largest_move_of_a_host_atom_Å": 0.2, "the_cell's_moment_μB": 1, "moment_on_the_guest_μB": 0.01, "highest_filled_orbital": {"eV": -0.07, "percent_on_the_guest": 0}, "lowest_empty_orbital": {"eV": 0.87, "percent_on_the_guest": 1}}, "0": {"is_settled": false, "nearest_atoms_Å": {"N": [1.97, 1.98, 1.99, 2.12]}, "guest_off_its_site_Å": 0.01, "largest_move_of_a_host_atom_Å": 0.06, "the_cell's_moment_μB": 0, "highest_filled_orbital": {"eV": -0.03, "percent_on_the_guest": 0}, "lowest_empty_orbital": {"eV": 4.48, "percent_on_the_guest": 4}}}}, "DD-RSH-CAM": {"moments_and_shares": "Hirshfeld's and Voronoi's, in our DFT code", "nearest_atoms_of_the_replaced_atom_Å": {"N": [1.91, 1.93, 1.93, 2.07]}, "by_charge": {"+1": {"is_settled": false, "nearest_atoms_Å": {"N": [1.96, 1.96, 2.06, 2.09]}, "guest_off_its_site_Å": 0.13, "largest_move_of_a_host_atom_Å": 0.19, "the_cell's_moment_μB": 1, "moment_on_the_guest_μB": 0.01, "highest_filled_orbital": {"eV": -0.08, "percent_on_the_guest": 0}, "lowest_empty_orbital": {"eV": 1.93, "percent_on_the_guest": 2}}, "0": {"is_settled": false, "nearest_atoms_Å": {"N": [1.97, 1.99, 1.99, 2.13]}, "guest_off_its_site_Å": 0.01, "largest_move_of_a_host_atom_Å": 0.06, "the_cell's_moment_μB": 0, "highest_filled_orbital": {"eV": -0.03, "percent_on_the_guest": 0}, "lowest_empty_orbital": {"eV": 5.1, "percent_on_the_guest": 3}}}}}, "structure": {"host": {"relaxed_in": "r²SCAN", "relaxed_by": "our DFT code", "cell": {"a": 11.845, "b": 3.271, "c": 5.736, "beta": 118.34}, "sites": [["Y", "2a", 0, 0, 0], ["Al", "2a", 0.2359, 0, 0.8852], ["Al", "2a", 0.4979, 0, 0.4855], ["Al", "2a", 0.7508, 0, 0.414], ["N", "2a", 0.053, 0, 0.6809], ["N", "2a", 0.3036, 0, 0.2896], ["N", "2a", 0.5731, 0, 0.2669], ["N", "2a", 0.7878, 0, 0.784]], "starting_structure": "an ordered model of a disordered alloy, made by putting other elements into a structure from the Materials Project or the Crystallography Open Database and relaxing it with the learned potential PET-OMat"}, "defect_in_r²SCAN": {"supercell_vectors_Å": [[0.0, -9.812, 0.0], [9.133, 0.0, 5.029], [-8.634, -4.906, 5.067]], "the_16_nearest_atoms_from_the_guest_by_charge_Å": {"+1, not settled": [["N", 0.85, -1.69, -0.54], ["N", 0.85, 1.69, -0.54], ["N", -1.66, 0.0, -1.2], ["N", -0.39, 0.0, 2.06], ["Y", -3.06, 0.0, 0.53], ["Al", 1.39, 1.65, -2.39], ["Al", 1.39, -1.65, -2.4], ["Y", 2.77, -1.64, 0.56], ["Y", 2.77, 1.63, 0.57], ["Al", -1.87, 1.7, -2.09], ["Al", -1.86, -1.71, -2.09], ["Al", -0.09, 3.28, -0.01], ["Al", -0.09, -3.28, -0.01], ["Al", 1.4, 0.0, 3.02], ["Al", -1.35, 1.64, 2.66], ["Al", -1.35, -1.65, 2.66]], "0": [["N", -1.67, -0.01, -1.09], ["N", 0.91, -1.69, -0.55], ["N", 0.91, 1.7, -0.55], ["N", -0.3, 0.0, 2.1], ["Al", -1.75, 1.64, -2.04], ["Y", -3.11, 0.0, 0.57], ["Al", -1.75, -1.65, -2.04], ["Al", 1.45, -1.65, -2.41], ["Al", 1.45, 1.65, -2.41], ["Al", -0.01, 3.28, -0.02], ["Al", -0.01, -3.28, -0.02], ["Y", 2.82, 1.63, 0.56], ["Y", 2.82, -1.64, 0.56], ["Al", 1.48, -0.01, 3.04], ["Al", -1.27, 1.64, 2.67], ["Al", -1.27, -1.64, 2.67]]}}}, "notes": {"on all the methods": ["Charges from +2 to −2 were calculated, in a supercell of 72 atoms whose images lie 9.8 Å apart. There, at one mean-value k-point, away from Γ, VASP relaxed 124 defect structures with PBEsol, and then, with r²SCAN, the best at each charge that the defect held. A relaxation stops, often at its first step in the second functional, once it is predicted to gain under 4 meV more in the first or 8 meV in the second (16 after its first step), and that gain is counted. One that runs out of steps may have up to 50 meV left. The size correction (after Kumagai and Oba) uses a static permittivity of 9.7 to 11.6 by axis. Of the structures in PBEsol, 28 began from random distortions on the reported site, at charges of 0, −1 and −2, and ten of these came to no usable end. Where PBEsol left other forms near the best there, the lowest few were relaxed in r²SCAN too. Last, six in PBEsol began from the best structure of a nearby charge. That stage found no clearly lower state that is counted. Each of three sites of Al had its own search through the charges. The numbers here are for the site Al1, on which the defect costs least in r²SCAN, to within 0.1 eV, in mid-gap.", "The levels on the other sites are only for information, and are from r²SCAN's energies in the first supercell, counted from HSE06's valence-band top. On Al3 it costs 0.05 eV more in mid-gap, and has (+2/0) at 0.21 eV, though that isn't settled. On Al2 it costs 0.15 eV more in mid-gap, and has (+1/0) at 0.19 eV. On Al3 the levels aren't settled, since the search for a trapped hole found, as its lowest, one that is spread over many atoms, whose depth this method can't give. So a lower state on another site may have been missed.", "An electron that might trap itself beside it wasn't sought.", "Only the nearest neighbours are listed, so longer bonds may be left out.", "An element's sites are numbered in the order in which the structure lists them.", "Every value leaves out spin–orbit coupling, which in r²SCAN hardly changes the host's gap.", "The host was relaxed with its symmetry kept. On a coarser k-mesh that both codes took, VASP's gap with the supercell's PAW files differs from our DFT code's in HSE06 by −0.021 eV (−0.6%), and in DD-RSH-CAM by −0.032 eV (−0.8%).", "DD-RSH-CAM's share of exact exchange comes from the electronic permittivity in r²SCAN, and wasn't made self-consistent. Fitted to the screening in the random-phase approximation on r²SCAN's bands, its inverse range is 1.39 Å⁻¹.", "The search can still miss a lower structure. In 91 settled defects of a random sample, twelve further random starting structures at each charge that they held lowered the least energy at some Fermi level by over 0.1 eV in 11, in r²SCAN's first supercell. The median of those falls was 0.4 eV (17% of the gap), and the largest 1.9 eV. Counting unstable charges too, 27 of 424 states fell by over 0.1 eV. This record's values include no such further random structures.", "To scale any error here, 0.1 eV is 2.7% of this crystal's gap in HSE06. The tests and other runs of ours that the methods' notes cite mostly used earlier builds of the programs."], "on r²SCAN": ["Its formation energy is below zero at every Fermi level, so either the crystal takes up this defect in bulk, or a competing phase that would limit it isn't listed.", "Aligned by the mean electrostatic potential, HSE06's valence-band top lies 0.67 eV below r²SCAN's, and its conduction-band bottom 0.05 eV above r²SCAN's, whose gap is 2.99 eV with the supercell's settings. Unless it is said below, a deep level stays put while those edges move, so its depth changes by that edge's shift.", "With r²SCAN, VASP also relaxed the states that are stable or nearly so in a larger supercell, of 144 atoms whose images lie 12.4 Å apart, and corrected them likewise. That changed their energies by −0.01 eV at +1 with the hole trapped, 0.00 eV at 0 and +0.07 eV at −2. The results include those changes, while the structures and the relaxation that follows a capture are the first cell's. Any other charge takes the change of the nearest one that was repeated without a trapped carrier. Counting from the valence-band top, the first cell alone gave (+1/0) at 0.21 eV. Not all of that is settled.", "No negative state was found to be stable in the gap (though the crossing (0/−2) lies only 0.08 eV inside the conduction band).", "At a charge of 0, it has 4 N at 1.99 to 2.13 Å, where Al had 4 N at 1.91 to 2.06 Å. At a charge of +1 the defect has the localised hole. 28% of its orbital is on one N, with 14% on one Y and 18% in all on two more N nearby. The first N's 2 bonds to Al, of 1.91 Å, lengthen by 0.03 Å, its bond to Ga, of 1.99 Å, lengthens by 0.05 Å, and its bond to Y, of 2.20 Å, lengthens by 0.03 Å.", "At a charge of −2 it or the atoms near it can rearrange, but the best such structure that was found misses being stable by 0.17 eV where it comes nearest: it has 3 N at 2.13 to 2.48 Å, where Al had 4 N at 1.91 to 2.06 Å (of which 1 N is now 2.98 Å away), and one N atom has moved 1.0 Å away from the defect's site.", "These energies put the crystal 276 meV per atom above its competing phases of other formulas, so it is taken as level with them, which narrows the chemical potentials' range or fixes them.", "The following capture's numbers are only for information, and aren't settled, since the energy of one of its two charges isn't. At a charge of +1 the defect can capture an electron from the conduction-band bottom, which frees 3.49 eV. The atoms then move, by 1.7 amu^½ Å in mass-weighted distance, and give 0.41 eV to phonons, so the emission peaks at 3.08 eV. Of that relaxation, 0.18 eV is the correction for the cell's size, mostly for the ions' polarisation beyond it. The motion and its forces are only those within the cell. By the forces that set off that motion, the phonons' mean energy is 58 meV, and so the Huang–Rhys factor is 7.1. That makes the band 0.37 eV wide at half its height in the cold, and 0.41 eV at 300 K. The two states' parabolas cross 5.7 eV up, which is the classical barrier to capture without light. Any error in HSE06's gap passes into these energies.", "A hole traps itself beside it by 0.22 eV, and in the perfect crystal by perhaps 0.18 eV, so the defect hardly binds it, and the energy and levels at a charge of +1 aren't counted.", "These numbers aren't settled, and are only for information. With the Fermi level at the valence-band top, the formation energy came out at 0.47 eV at a charge of +2 and −0.42 eV at +1. A localised carrier's energy is from an orbital of the distorted cell without it, and moves with its band edge from r²SCAN to HSE06. Counted from the valence-band top, the runs put the level (+1/0) at 0.22 eV.", "N₂ is taken as no richer than at 1000 K and 1 bar, and all else is at 0 K. No growth is in equilibrium with so unstable a crystal. ", "In GaN, two holes that spread as far over their neighbours as this one still came out about 0.2 eV too deep, or 6% of its gap, in the larger supercell. HSE06 often makes so wide a gap too narrow, by a few tenths of an eV or, in the widest, by over 2 eV, so levels may lie further from one edge or both than is given, and one just inside the true gap may be missed. The edges' error also passes into the formation energies of charged states, and of those with a shallow or localised carrier.", "The chemical potentials rest on energies at 0 K in r²SCAN, by our DFT code, of the elements, the host and any competing phases, each relaxed within its symmetry and searched for lower magnetic states in small cells. Those phases were picked from lists of known and predicted crystals by earlier calculations and learned potentials' estimates, so one may have been missed. Unmeasured cells that seem to be only the host with a little of the guest weren't counted.", "The formation energy depends only on the difference between the two chemical potentials, and other pairs may give the same."], "on HSE06": ["Our DFT code then relaxed the perfect cell and six of the defect's structures in HSE06, on the same lattice. The perfect cell's atoms moved by up to 0.01 Å, which gained 0.02 eV, and the defect's structures were given the same moves beforehand. The valence-band top and the gap of 3.73 eV are HSE06's by our DFT code for the crystal's own cell, whose atoms were relaxed likewise, but on a k-mesh and with its symmetry kept. That widened the gap by 0.02 eV.", "The study in r²SCAN has these doubts. A hole traps itself beside it by 0.22 eV, and in the perfect crystal by perhaps 0.18 eV, so the defect hardly binds it, and the energy and levels at a charge of +1 aren't counted. The hybrid started only from its structures, so a level beside a charge of +1 isn't settled here either.", "At each structure's end our DFT code searched for a lower electronic state, with the net spin free. The atoms were held in that search, so it can miss a state that is lower only once they have moved. For the states that count it found none more than 0.03 eV lower.", "With r²SCAN, VASP also relaxed the states that are stable or nearly so in a larger supercell, of 144 atoms whose images lie 12.4 Å apart, and corrected them likewise. That changed their energies by −0.01 eV at +1, 0.00 eV at 0 and +0.07 eV at −2. HSE06 wasn't run in that cell, and its energies at those charges are given the same changes. Any other charge takes the change of the nearest one that was repeated without a trapped carrier. Where its own hole is spread and not trapped, that state takes the change of the one without it.", "As the Fermi level rises through the gap, the defect's charge seems to go from +1 to 0. (+1/0) isn't settled, and came out 0.06 eV above the valence-band top and 3.67 eV below the conduction-band bottom. No negative state was found to be stable in the gap (though the crossing (0/−2) lies only 0.07 eV inside the conduction band).", "Counting from the valence-band top, the study from r²SCAN's energies, in HSE06's gap of 3.71 eV on r²SCAN's structure, has (+1/0) at 0.22 eV. That study's energy at a charge of +1 isn't plain r²SCAN's, whose self-interaction tends to spread a carrier. The trapped hole's energy is taken from its orbital, as calculated in the same structure without that carrier. Not all of that study's levels are settled.", "At a charge of 0, it has 4 N at 1.97 to 2.12 Å, where Al had 4 N at 1.91 to 2.07 Å. At a charge of +1, with one unpaired electron and 50% of the atoms' spin on one N, it has 4 N at 1.96 to 2.08 Å, where Al had 4 N at 1.91 to 2.07 Å.", "At a charge of −2 it can rearrange, but the best such structure that was found misses being stable by 0.14 eV where it comes nearest: it has 3 N at 2.11 to 2.51 Å, where Al had 4 N at 1.91 to 2.07 Å (of which 1 N is now 2.98 Å away), and one N atom has moved 1.0 Å away from the defect's site.", "The defect's own relaxation in HSE06 gained 0.01 eV at +2, 0.03 eV at +1, 0.01 eV at 0, 0.02 eV at −1 and 0.02 eV at −2.", "HSE06 often makes so wide a gap too narrow, by a few tenths of an eV or, in the widest, by over 2 eV, so levels may lie further from one edge or both than is given, and one just inside the true gap may be missed.", "The search can miss holes that are trapped on separate anions, and the hybrid was given a further start for them only where its notes say so, on one choice of atoms. So a state with several holes may lie lower than any here, by some tenths of an eV or more, which would move or add levels on the valence band's side."], "on DD-RSH-CAM": ["Our DFT code then relaxed the perfect cell and six of the defect's structures in DD-RSH-CAM, on the same lattice. The perfect cell's atoms moved by up to 0.01 Å, which gained 0.03 eV, and the defect's structures were given the same moves beforehand. The valence-band top and the gap of 4.26 eV are DD-RSH-CAM's by our DFT code for the crystal's own cell, whose atoms were relaxed likewise, but on a k-mesh and with its symmetry kept. That widened the gap by 0.04 eV. DD-RSH-CAM's share of exact exchange falls from 100% at short range to 20% at long range, which is the inverse of the crystal's electronic permittivity, and is half way between at 0.3 Å.", "The study in r²SCAN has these doubts. A hole traps itself beside it by 0.22 eV, and in the perfect crystal by perhaps 0.18 eV, so the defect hardly binds it, and the energy and levels at a charge of +1 aren't counted. The hybrid started only from its structures, so a level beside a charge of +1 isn't settled here either.", "At each structure's end our DFT code searched for a lower electronic state, with the net spin free. The atoms were held in that search, so it can miss a state that is lower only once they have moved. For the states that count it found none more than 0.03 eV lower.", "With r²SCAN, VASP also relaxed the states that are stable or nearly so in a larger supercell, of 144 atoms whose images lie 12.4 Å apart, and corrected them likewise. That changed their energies by −0.01 eV at +1, 0.00 eV at 0 and +0.07 eV at −2. DD-RSH-CAM wasn't run in that cell, and its energies at those charges are given the same changes. Any other charge takes the change of the nearest one that was repeated without a trapped carrier. Where its own hole is spread and not trapped, that state takes the change of the one without it.", "As the Fermi level rises through the gap, the defect's charge seems to go from +1 to 0. (+1/0) isn't settled, and came out 0.52 eV above the valence-band top and 3.74 eV below the conduction-band bottom. No negative state was found to be stable in the gap (though the crossing (0/−2) lies only 0.04 eV inside the conduction band).", "Counting from the valence-band top, the study from r²SCAN's energies, in HSE06's gap of 3.7 eV, has (+1/0) at 0.22 eV. That puts (+1/0) 3.49 eV below HSE06's conduction-band bottom. That study's energy at a charge of +1 isn't plain r²SCAN's, whose self-interaction tends to spread a carrier. The trapped hole's energy is taken from its orbital, as calculated in the same structure without that carrier. Not all of that study's levels are settled.", "At a charge of 0, it has 4 N at 1.97 to 2.13 Å, where Al had 4 N at 1.91 to 2.07 Å. At a charge of +1, with one unpaired electron and 62% of the atoms' spin on one N, it has 4 N at 1.96 to 2.09 Å, where Al had 4 N at 1.91 to 2.07 Å.", "At a charge of −2 it can rearrange, but the best such structure that was found misses being stable by 0.08 eV where it comes nearest: it has 3 N at 2.11 to 2.52 Å, where Al had 4 N at 1.91 to 2.07 Å (of which 1 N is now 2.99 Å away), and one N atom has moved 1.1 Å away from the defect's site.", "The defect's own relaxation in DD-RSH-CAM gained 0.02 eV at +2, 0.08 eV at +1, 0.01 eV at 0, 0.02 eV at −1 and 0.03 eV at −2.", "The following capture's numbers are only for information, and aren't settled, since its level isn't. At a charge of +1 the defect can capture an electron from the conduction-band bottom, which frees 3.74 eV. The atoms then move, by 2.2 amu^½ Å in mass-weighted distance, and give 0.74 eV to phonons, so the emission peaks at 3.00 eV. Of that relaxation, 0.19 eV is the correction for the cell's size, mostly for the ions' polarisation beyond it. The motion and its forces are only those within the cell. By the forces that set off that motion, the phonons' mean energy is 63 meV, and so the Huang–Rhys factor is 12. That makes the band 0.51 eV wide at half its height in the cold, and 0.56 eV at 300 K. The two states' parabolas cross 3.0 eV up, which is the classical barrier to capture without light. Any error in DD-RSH-CAM's gap passes into these energies.", "The search can miss holes that are trapped on separate anions, and the hybrid was given a further start for them only where its notes say so, on one choice of atoms. So a state with several holes may lie lower than any here, by some tenths of an eV or more, which would move or add levels on the valence band's side."]}, "run_times": ["HSE06 single point, with a search for lower states, in our DFT code (72 atoms): 175 s on 8 vCPUs (AMD EPYC).", "HSE06 relaxation, with a search for lower states, in our DFT code, 7 runs (72 atoms): 117 to 792 s each on 8 vCPUs (AMD EPYC, Intel Xeon).", "HSE06 band edges of the host in our DFT code (8 atoms): 15 s on 16 vCPUs (AMD EPYC).", "HSE06 relaxation of the host's own cell in our DFT code (8 atoms): 34 s on 8 vCPUs (AMD EPYC).", "HSE06 band edges of the host in our DFT code (8 atoms): 35 s on 8 vCPUs (Intel Xeon).", "DD-RSH-CAM single point, with a search for lower states, in our DFT code, 2 runs (72 atoms): 151 to 261 s each on 8 vCPUs (AMD EPYC, Intel Xeon).", "DD-RSH-CAM relaxation, with a search for lower states, in our DFT code, 7 runs (72 atoms): 179 to 1,701 s each on 8 vCPUs (AMD EPYC, Intel Xeon).", "DD-RSH-CAM band edges of the host in our DFT code (8 atoms): 25 s on 16 vCPUs (AMD EPYC).", "DD-RSH-CAM relaxation of the host's own cell in our DFT code (8 atoms): 42 s on 8 vCPUs (AMD EPYC).", "DD-RSH-CAM band edges of the host in our DFT code (8 atoms): 39 s on 8 vCPUs (AMD EPYC).", "HSE06 single point of a reference in our DFT code, 2 runs (1 to 4 atoms): 12 to 38 s each on 8 vCPUs (AMD EPYC).", "r²SCAN single point, with a search for lower states, in our DFT code, 3 runs (72 atoms): 29 to 108 s each on 8 vCPUs (AMD EPYC, Intel Xeon).", "r²SCAN single point of a reference in our DFT code, 2 runs (1 to 4 atoms): 3 to 4 s each on 8 vCPUs (AMD EPYC)."]}